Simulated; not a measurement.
{"formula": "ZnBe2S3", "space_group": "Fdd2", "property": "point defect", "of": {"defect": "N on S's site", "site": ["S", "16b", 0.0161, 0.4212, 0.6233]}, "method": {"name": "r²SCAN supercell at one k-point, searched from several starting structures in PBEsol, corrected for its size, and set against HSE06's band edges", "program": "VASP 6.6.1, with our DFT code for the band edges and the permittivity, and pydefect 0.10.1 for the correction", "known_error": "Twenty-four acceptors' levels were 0.26 eV from measured ones on average, and mostly too deep, and localised holes were up to 0.8 eV too deep; formation energies were 0.5 eV off for Schottky and Frenkel pairs, nearly all in halides, and a like calculation of neutral oxygen vacancies was 0.8 eV off."}, "notes": ["Charges from +1 to −1 were calculated, in a supercell of 72 atoms whose images lie 10.0 Å apart. There, at one mean-value k-point, away from Γ, VASP relaxed twelve defect structures with PBEsol, and then, with r²SCAN, the best at each charge that the defect held. A relaxation stops, often at its first step in the second functional, once it is predicted to gain under 4 meV more in the first or 8 meV in the second, and that gain is counted. One that runs out of steps may have up to 50 meV left. The size correction (after Kumagai and Oba) uses a static permittivity of 7.7 to 7.8 by axis. Of three sites it is on the one that is lowest at a charge of −1, by 0.08 and 0.09 eV in PBEsol. Its other charges were started only there, and on another site its levels may differ.", "The remaining notes are on the crystal's structure and ground state.", "The gap in r²SCAN is typically 20 to 30% too narrow, by our tests."], "caution": "Some of these results are doubtful; see the notes after them.", "structure": {"cell": {"a": 7.148, "b": 21.424, "c": 10.031}, "sites": [["Zn", "16b", 0.0017, 0.1696, 0], ["Be", "8a", 0, 0, 0.0005], ["Be", "8a", 0, 0, 0.4999], ["Be", "16b", 0.0009, 0.1656, 0.4991], ["S", "16b", 0.0018, 0.2576, 0.1332], ["S", "16b", 0.0161, 0.4212, 0.6233], ["S", "16b", 0.0162, 0.0825, 0.6174]], "relaxed_in": "r²SCAN", "starting_structure": "a calculated one from the Alexandria database"}, "values": {"host_band_gap_eV": 4.1, "stable_charges": [1, 0, -1], "transition_levels": [{"charges": "+1/0", "above_valence_band_eV": null, "below_conduction_band_eV": null}, {"charges": "0/-1", "above_valence_band_eV": 0.54, "below_conduction_band_eV": 3.56}], "formation_energy_with_fermi_level_at_valence_band_top_eV": {"+1": 2.68, "0": 2.68, "-1": 3.23}, "formation_energy_with_fermi_level_in_mid_gap_eV": 1.18, "growth_for_these_energies": {"favours_the_defect": "most", "chemical_potentials_from_elements_at_0_K_eV": {"N": -1.03, "S": -1.1}, "in_equilibrium_with": ["the phases into which the crystal would decompose, in its place", "N₂ gas at 1000 K and 1 bar", "solid BeS from the Materials Project", "solid Be₃N₂ from the Materials Project"]}, "unpaired_electrons": {"+1": 0, "0": 1, "-1": 0}}, "ground_state": {"method": "r²SCAN", "program": "our DFT code", "energy_above_hull_meV_per_atom": 19, "magnetic_order": "none"}, "notes_on_the_results": {"notes": ["Aligned by the mean electrostatic potential, HSE06's valence-band top lies 0.46 eV below r²SCAN's, and its conduction-band bottom 0.09 eV above r²SCAN's, whose gap is 3.56 eV with the supercell's settings. Unless it is said below, a deep level stays put while those edges move, so its depth changes by that edge's shift.", "The level (+1/0) isn't settled, since if the localised hole comes out too deep, it comes out too near the valence band. The crossing (+1/−1) doesn't depend on that, and lies 0.27 eV above the valence-band top. At the level (0/−1) the hole is localised on a single N (one with 2 Be and 2 Zn neighbours), though it is at the point of spreading. Its energy is taken from the orbital that it empties, in the distorted cell with that orbital filled, since r²SCAN would spread it out, and moves with the valence-band top from r²SCAN to HSE06. In our tests holes that spread this far over their neighbours came out 0.2 to 0.3 eV too deep in a cell of the usual size.", "At a charge of −1, it has 2 Be at 1.65 Å and 2 Zn at 1.97 Å, where S had 2 Be at 2.09 Å and 2 Zn at 2.30 Å. At a charge of +1, it has 2 Be at 1.68 to 1.75 Å, 1 S at 1.84 Å and 1 Zn at 2.10 Å, where S had 2 Be at 2.09 Å and 2 Zn at 2.30 Å (of which 1 Zn is now 3.57 Å away), and lies 0.9 Å off the site, and one S atom has moved 0.7 Å towards the defect's site. At a charge of 0 the defect has the localised hole. 34% of its orbital is on one N, with 9% on one Zn and 13% in all on two S nearby. The N's 2 bonds to Be, of 1.65 Å, lengthen by 0.04 Å, and its 2 bonds to Zn, of 1.97 Å, lengthen by between 0.00 and 0.24 Å.", "These energies put the crystal 19 meV per atom above its competing phases of other formulas, which is within the functional's error, so it is taken as level with them, which narrows the chemical potentials' range or fixes them.", "The following capture's numbers are only for information, and aren't settled, since the carrier is loosely trapped, and in GaN such a one's emission came out 0.8 eV too low. At a charge of 0 the defect can capture an electron from the conduction-band bottom, which frees 3.56 eV. The atoms then move, by 1.5 amu^½ Å in mass-weighted distance, and give 0.45 eV to phonons, so the emission peaks at 3.11 eV. Of that relaxation, 0.11 eV is the correction for the cell's size, mostly for the ions' polarisation beyond it. The motion and its forces are only those within the cell. By the forces that set off that motion, the phonons' mean energy is 57 meV, and so the Huang–Rhys factor is 7.9. That makes the band 0.38 eV wide at half its height in the cold, and 0.42 eV at 300 K. The two states' parabolas cross 5.3 eV up, which is the classical barrier to capture without light. Any error in HSE06's gap passes into these energies.", "These numbers aren't settled, and are only for information. Counted from the valence-band top, the runs put the level (+1/0) at 0.00 eV.", "N₂ is taken as no richer than at 1000 K and 1 bar, and all else is at 0 K. With the Fermi level less than 0.88 eV below the conduction-band bottom its energy is below zero, so it would form until it had pushed the Fermi level back.", "The charge 0 is stable by only 0.27 eV, which is within this method's error, so it may not be stable at all. Only the nearest neighbours are listed, so longer bonds may be left out. HSE06 often makes so wide a gap too narrow, by a few tenths of an eV or, in the widest, by over 2 eV, so levels may lie further from one edge or both than is given, and one just inside the true gap may be missed. The edges' error also passes into the formation energies of charged states, and of those with a shallow or localised carrier."]}, "run_times": {"this_property": ["Our DFT code, r²SCAN single point (24 atoms, 32 k-points): 13 s on 4 vCPUs (Intel Xeon).", "Our DFT code, HSE06 single point with band energies (24 atoms, 15 k-points, bands at 1 k-point): 45 s on 16 vCPUs (AMD EPYC).", "Our DFT code, r²SCAN single point with band energies (24 atoms, 63 k-points, bands at 4 k-points): 18 s on 4 vCPUs (Intel Xeon).", "Our DFT code, r²SCAN DFPT Γ-point phonons, permittivity and Born charges with their ground state (24 atoms, 32 k-points, further k-points of its own for the field's response): 78 s on 16 vCPUs (AMD EPYC).", "pydefect, finite-size charge corrections, 17 runs: 3 to 4 s each on 4 vCPUs (AMD EPYC), summing to 59 s.", "Its runs, timed or not, include those on the perfect crystal, and any on an element, but not those behind its hull of competing phases."]}}